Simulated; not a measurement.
{"formula": "Sm(OH)2Cl", "space_group": "Pnma", "property": "band gap under pressure", "method": {"name": "r²SCAN, from cells of slightly less and more volume with the shape and atoms relaxed, at 0 K", "program": "our DFT code", "known_error": "In our tests of r²SCAN on nine mostly stiff crystals without moments, the gap's dE/d ln V was on average 1.0 eV from the measured one and its dE/dP 7 meV per GPa, though a soft crystal's error per GPa can be many times that; none of those tests used our PAW files with 4f in the core."}, "notes": ["With 4f held in the core, the band edges are those of the other electrons, and the real crystal may have a 4f level between them.", "The remaining notes are on the crystal's structure and ground state.", "Sm is calculated as trivalent, with its 4f electrons held in the core, so their moment and levels are left out. Its PAW file is pslibrary's, regenerated with an added f projector that was set by agreement with VASP.", "Sm's empty 4f level may really lie below the conduction band, and narrow the gap.", "The gap in r²SCAN is usually too narrow, unless a real 4f level lies inside it."], "structure": {"cell": {"a": 12.663, "b": 3.752, "c": 6.263}, "sites": [["Sm", "4c", 0.0609, 0.25, 0.2483], ["O", "4c", 0.0444, 0.25, 0.6332], ["O", "4c", 0.4184, 0.25, 0.5003], ["H", "4c", 0.1136, 0.25, 0.6988], ["H", "4c", 0.3475, 0.25, 0.4432], ["Cl", "4c", 0.2809, 0.25, 0.9092]], "relaxed_in": "r²SCAN", "starting_structure": "a measured one from the Crystallography Open Database"}, "values": {"gap_slope_with_pressure_meV_per_GPa": 39.0, "gap_slope_with_log_volume_eV": -1.82, "least_direct_gap_slope_with_log_volume_eV": -1.82, "hydrostatic_bulk_modulus_GPa": 46.7}, "ground_state": {"method": "r²SCAN", "program": "our DFT code", "energy_above_hull_meV_per_atom": 0, "band_gap_eV": 5.23, "magnetic_order_without_4f_moments": "none"}, "notes_on_the_results": {"notes": ["With 2% less and more volume (steps of 0.02 in ln V), and the shape and atoms relaxed, the pressure changes by +0.99 and −0.88 GPa, which is a bulk modulus of 46.7 GPa. Each 1% of volume changes a by 0.50%, b by −0.03% and c by 0.53%.", "The r²SCAN gap changes by +38 meV when squeezed and by −35 meV when stretched, so dE/d ln V is −1.82 eV and dE/dP is 39.0 meV per GPa.", "The gap stays direct, so the least direct gap has nearly the same slope."]}, "run_times": {"this_property": ["Our DFT code, r²SCAN relaxation in a fixed cell, 6 runs (24 atoms, 150 k-points): from 11 s (1 step) to 37 s (6 steps) on 16 vCPUs (AMD EPYC), summing to 2.0 min.", "Our DFT code, r²SCAN single point with band energies, 3 runs (24 atoms, 30 k-points, bands at 22 k-points): 14 to 15 s each on 4 vCPUs (AMD EPYC), summing to 44 s.", "Together these used 36 vCPU-minutes."]}}